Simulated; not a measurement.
{"formula": "Hg3As2Br2", "space_group": "P-1", "property": "electric field gradients and quadrupole couplings", "method": {"name": "r²SCAN+rVV10", "program": "dft", "known_error": "These runs use's own PAW data, which differ from the ground state's."}, "notes": ["The gradients are for atoms at rest. Vzz is the tensor's principal value of largest size. A coupling is the size of eQVzz/h, for the isotope's tabulated quadrupole moment Q (Stone, IAEA, INDC(NDS)-0833, 2021). A site's number counts its element's sites in the structure's order.", "Spin–orbit coupling is left out, which can move the gradients at and beside Hg. In our tests it moved some heavy elements' by next to nothing, and Bi's in Bi₂Se₃ by over half.", "The remaining notes are on the crystal's structure and ground state.", "Without spin–orbit coupling, a narrow gap in r²SCAN+rVV10 of a compound of Sb, Te, Hg or Tl can be too wide as well as too narrow."], "caution": "The crystal's structure or ground state is in some doubt; see the notes after the results.", "structure": {"cell": {"a": 4.299, "b": 6.108, "c": 8.595, "alpha": 121.47, "beta": 86.99, "gamma": 92.7}, "sites": [["Hg", "1a", 0, 0, 0], ["Hg", "2i", 0.2033, 0.6496, 0.3551], ["As", "2i", 0.1691, 0.5461, -0.0997], ["Br", "2i", 0.5123, 0.8619, 0.6519]], "relaxed_in": "r²SCAN+rVV10", "starting_structure": "a calculated one from the Alexandria database"}, "values": {"sites": {"Hg1": {"Vzz_1e21_V_per_m2": -71.5, "asymmetry": 0.08, "Vzz_axis": "towards a neighbouring As", "isotope": "201Hg", "quadrupole_coupling_size_MHz": 669, "highest_NQR_line_MHz": 335}, "Hg2": {"Vzz_1e21_V_per_m2": -45.4, "asymmetry": 0.09, "Vzz_axis": "along its bonds to As and Br", "isotope": "201Hg", "quadrupole_coupling_size_MHz": 425, "highest_NQR_line_MHz": 213}, "As": {"Vzz_1e21_V_per_m2": -12.5, "asymmetry": 0.68, "isotope": "75As", "quadrupole_coupling_size_MHz": 93.7, "highest_NQR_line_MHz": 50.3}, "Br": {"Vzz_1e21_V_per_m2": 29.2, "asymmetry": 0.09, "isotope": "79Br", "quadrupole_coupling_size_MHz": 218, "highest_NQR_line_MHz": 109}}}, "ground_state": {"method": "r²SCAN+rVV10", "program": "dft", "energy_above_hull_meV_per_atom": 26, "magnetic_order": "none"}, "notes_on_the_results": {"notes": ["We haven't compared a gradient at Hg1 and Hg2 with measurement, so the known error doesn't cover it.", "The remaining notes are on the crystal's structure and ground state.", "The crystal's relaxation moved far from the starting structure."]}, "run_times": {"this_property": ["r²SCAN+rVV10 single point with electric field gradients (7 atoms, 200 k-points): 15 s on 4 vCPUs (Intel Xeon)."]}}